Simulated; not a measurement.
{"series": "Si(CH3)3(N(CH3)2)*, on the clean faces of conductors", "what_changes": "the face", "about": "These values are gathered from the members' own records, and the series may have further members that aren't given here. A pair of members is compared in the methods that have both. The methods disagree on it if two put it in opposite orders, each by more than any stated margin, and it's otherwise too close to tell if one is within that margin. Signs are counted likewise. A percentage is null where the mean size is within the margin. Agreement between methods doesn't show that they're right.", "quantities": [{"quantity": "the energy of Si(CH3)3(N(CH3)2)(g) → Si(CH3)3(N(CH3)2)*, in eV", "methods_and_checks": ["Plane-wave PAW DFT. rev-vdW-DF2 made the structures and vibrations, from starts that learned potentials proposed, and r²SCAN+rVV10, optB88-vdW and RPBE are single points on those structures. optB88-vdW is close kin to rev-vdW-DF2, so their agreement shows little, and RPBE has no dispersion, so it binds large fragments too weakly. A star marks what is adsorbed. Each fragment is alone in its cell on a clean face, where a film that grows is crowded and rough. Energies are electronic, with no zero-point energy unless they say so. Against 9 binding energies of H, O and small molecules on Ru, Rh and Ir, derived from measurements, the mean absolute error was 0.33 eV (29% of the mean size) in rev-vdW-DF2, 0.49 (43%) in r²SCAN+rVV10, 0.33 (29%) in optB88-vdW and 0.29 (25%) in RPBE. In rev-vdW-DF2, all of them were too strong. RPBE's error is mostly that of NH₃ and two alkanes, which it binds too weakly or not at all. In rev-vdW-DF2, 7 differences between them of over 0.2 eV (0.61 on average) were 25% off, and 100% had the right sign. So rev-vdW-DF2 missed our pass mark (0.2 eV and 25%, with differences under 50% off and 85% right in sign). Trends between faces are barely tested. No measured case had a halogen, a precursor or a large ligand, or was on Mo or a compound."], "members": [{"member": "Mo(110)", "rev-vdW-DF2": -1.11, "r²SCAN+rVV10": -1.32, "optB88-vdW": -1.18, "RPBE": 0.48}, {"member": "W(110)", "rev-vdW-DF2": -1.13, "r²SCAN+rVV10": -1.38, "optB88-vdW": -1.18, "RPBE": 0.46}], "agreement": {"margin": 0.05, "all methods but RPBE": {"on_each_member's_sign": {"agree": 2, "disagree": 0}, "on_each_pair's_order": {"agree": 0, "disagree": 0, "too_close_to_tell": 1}}, "all methods": {"on_each_member's_sign": {"agree": 0, "disagree": 2}, "on_each_pair's_order": {"agree": 0, "disagree": 0, "too_close_to_tell": 1}}, "r²SCAN+rVV10 against rev-vdW-DF2": {"on_each_member's_sign": {"agree": 2, "disagree": 0}, "on_each_pair's_order": {"agree": 0, "disagree": 0, "too_close_to_tell": 1}, "mean_difference": -0.23, "mean_absolute_difference_as_percent_of_the_mean_size": 20.5, "mean_absolute_difference_in_changes_between_members_as_percent_of_their_mean_size": null}, "optB88-vdW against rev-vdW-DF2": {"on_each_member's_sign": {"agree": 2, "disagree": 0}, "on_each_pair's_order": {"agree": 0, "disagree": 0, "too_close_to_tell": 1}, "mean_difference": -0.06, "mean_absolute_difference_as_percent_of_the_mean_size": 5.4, "mean_absolute_difference_in_changes_between_members_as_percent_of_their_mean_size": null}, "RPBE against rev-vdW-DF2": {"on_each_member's_sign": {"agree": 0, "disagree": 2}, "on_each_pair's_order": {"agree": 0, "disagree": 0, "too_close_to_tell": 1}, "mean_difference": 1.59, "mean_absolute_difference_as_percent_of_the_mean_size": 142.0, "mean_absolute_difference_in_changes_between_members_as_percent_of_their_mean_size": null}}}]}